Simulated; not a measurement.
{"formula": "AgIn3P2Se2", "space_group": "P-4m2", "property": "point defect", "of": {"defect": "Sr on Ag's site"}, "method": {"name": "HSE06 supercell at one k-point, with the atoms held where r²SCAN+rVV10 left them after a search in PBEsol, and corrected for its size", "program": "VASP 6.6.1, with our DFT code for the band gap and the permittivities, and pydefect 0.10.1 for the correction"}, "notes": ["Charges from +1 to −1 were calculated, in a supercell of 64 atoms whose images lie 11.8 Å apart. There, at one mean-value k-point, away from Γ, VASP relaxed eleven defect structures with PBEsol, and then, with r²SCAN+rVV10, the best at each charge that the defect held. A relaxation stops, often at its first step in the second functional, once it is predicted to gain under 4 meV more in the first or 8 meV in the second, and that gain is counted. One that runs out of steps may have up to 50 meV left. The size correction (after Kumagai and Oba) uses a static permittivity of 10.3 to 11.2 by axis, from our DFT code's perturbation theory with r²SCAN. That functional gives this crystal a direct gap of only 0.47 eV, so the permittivity is a rough one, from a coarse k-mesh that avoids the points of high symmetry.", "Only the nearest neighbours are listed, so longer bonds may be left out.", "A shallow level's depth isn't the hybrid's own, since the model takes its mass and permittivity from the study in r²SCAN.", "The remaining notes are on the crystal's structure and ground state.", "r²SCAN+rVV10 puts Cu's and Ag's filled d levels too high, so such a compound's gap is typically 0.6 to 1.1 eV too narrow, and can close."], "caution": "Some of these results are doubtful; see the notes after them.", "values": {"host_band_gap_eV": 0.94, "stable_charges": [1, 0], "transition_levels": [{"charges": "+1/0", "above_valence_band_eV": 0.93, "below_conduction_band_eV": 0.01, "kind": "shallow donor"}]}, "structure": {"cell": {"a": 4.175, "c": 12.172}, "sites": [["Ag", "1a", 0, 0, 0], ["In", "1d", 0, 0, 0.5], ["In", "2f", 0.5, 0.5, 0.2597], ["P", "2g", 0, 0.5, 0.3795], ["Se", "2g", 0, 0.5, 0.8686]], "relaxed_in": "r²SCAN+rVV10", "starting_structure": "a calculated one, made by putting other elements into a structure from the Materials Project or the Crystallography Open Database and relaxing it with the learned potential PET-OMat"}, "ground_state": {"method": "r²SCAN+rVV10", "program": "our DFT code", "energy_above_hull_meV_per_atom": 12, "magnetic_order": "none"}, "notes_on_the_results": {"notes": ["VASP then ran HSE06 on two of the defect's structures and on the perfect cell, with the atoms held. Those are the states that were stable in r²SCAN or might become so, and the hybrid hasn't tested any other charge. The valence-band top is the perfect cell's highest level, moved by r²SCAN's step from its k-point to the true top, and the gap of 0.9 eV is HSE06's by our DFT code.", "As the Fermi level rises through the gap, the defect's charge goes from +1 to 0. (+1/0) is shallow: no deeper state of its electron was found, and a hydrogen-like model with a calculated band mass of 0.091 free-electron masses binds it by roughly 0.01 eV. No negative state was found to be stable in the gap.", "Counting from the valence-band top, the study from r²SCAN+rVV10's energies, in the same gap, has (+1/0) shallow, about 0.01 eV from the conduction-band bottom by a hydrogen-like model.", "At a charge of +1, it has 4 Se at 2.89 Å, where Ag had 4 Se at 2.63 Å.", "In HSE06 some of the charge is in a band at a charge of 0, so that state is left out.", "At a charge of −1 the extra electrons spread widely from each of the search's usual starting structures that settled in PBEsol, whose conduction band lies too low. So four distorted starting structures were relaxed again at a k-point where that band lies 0.66 eV higher. The lowest structure that kept those electrons localised was relaxed in r²SCAN+rVV10 at the usual k-point, and kept them there too.", "These further numbers aren't settled. A state at a charge of 0 isn't counted, since some of the charge is in a band. If it is counted, then by HSE06's own states, at +1 and 0, (+1/0) lies 0.71 eV inside the conduction band. The energy of so spread an electron depends on the cell. At its one k-point, the perfect crystal's lowest empty level lies 0.93 eV above the conduction-band bottom, and the electron gains up to 0.08 eV by exchange with itself."], "on_the_method": {"known_error": "Twenty donors' levels were 0.13 eV from measured ones on average, but the eight deeper than 0.1 eV were 0.3 off and the worst 1.2."}}, "run_times": {"this_property": ["Our DFT code, r²SCAN single point, 2 runs (8 atoms): 8 s (50 k-points) and 14 s (243 k-points) on 4 vCPUs (AMD EPYC).", "Our DFT code, r²SCAN single point with band energies, 2 runs (8 atoms, 128 k-points): 12 s (bands at 3 k-points) and 20 s (bands at 78 k-points) on 4 vCPUs (AMD EPYC).", "Our DFT code, HSE06 single point, 2 runs (8 atoms, 147 k-points): 49 to 68 s each on 16 vCPUs (AMD EPYC).", "Our DFT code, r²SCAN single point with band energies (8 atoms, 147 k-points, bands at 4 k-points): 12 s on 4 vCPUs (AMD EPYC).", "Our DFT code, r²SCAN DFPT permittivity and Born charges with their ground state (8 atoms, 36 k-points): 3.8 min on 4 vCPUs (AMD EPYC).", "Our DFT code, r²SCAN DFPT Γ-point phonons with their ground state (8 atoms, 36 k-points): 12 min on 4 vCPUs (AMD EPYC).", "pydefect, finite-size charge corrections, 12 runs: 2 to 3 s each on 4 vCPUs, summing to 28 s.", "Its runs, timed or not, include those on the perfect crystal, and the semilocal search for the defect's structures."]}}